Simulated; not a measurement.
{"formula": "VPd2Au", "space_group": "Pmmm", "property": "magnetic moments under pressure", "method": {"name": "r²SCAN, from cells of slightly less and more volume with the shape and atoms relaxed, at 0 K", "program": "dft", "known_error": "In our tests of r²SCAN on three strongly magnetic metals, the net moment's fall with pressure was within 12% of the measured one in two of them, but three times too small in YFe₂, and in 29 crystals whose d ln m/d ln V was 1 or more, another meta-GGA found no magnetic order in half, and typically differed by a factor of two in the rest."}, "notes": ["The values leave out spin–orbit coupling.", "The remaining notes are on the crystal's structure and ground state.", "r²SCAN can give a metal moments that are too large, or that the real one lacks, and can choose the wrong order."], "values": {"log_moment_slope_with_log_volume": 1.21, "hydrostatic_bulk_modulus_GPa": 169}, "structure": {"cell": {"a": 2.842, "b": 3.806, "c": 5.662}, "sites": [["V", "1a", 0, 0, 0], ["Pd", "2t", 0.5, 0.5, 0.2362], ["Au", "1c", 0, 0, 0.5]], "relaxed_in": "r²SCAN", "starting_structure": "a calculated one from the Alexandria database"}, "ground_state": {"method": "r²SCAN", "program": "dft", "energy_above_hull_meV_per_atom": 0, "magnetic_order": "antiferromagnetic"}, "notes_on_the_results": {"notes": ["With 2% less and more volume (steps of 0.02 in ln V), and the shape and atoms relaxed, in the same magnetic order, the pressure changes by +3.56 and −3.18 GPa, which is a bulk modulus of 169 GPa. Each 1% of volume changes a by 0.42%, b by 0.24% and c by 0.35%.", "The integral of the spin density's size, which is 0.58 μB per atom, changes by −2.44% when squeezed and by +2.38% when stretched, so d ln m/d ln V is 1.21."]}, "run_times": {"this_property": ["r²SCAN relaxation in a fixed cell, 8 runs (8 atoms, 810 k-points, spin-polarised): from 16 s (2 steps) to 49 s (3 steps) on 16 vCPUs (Intel Xeon), summing to 4.5 min."]}}